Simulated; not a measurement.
{"formula": "CuOF2", "space_group": "C2/m", "property": "Bader charges", "method": {"name": "r²SCAN+rVV10, with Bader's analysis of the density", "program": "our DFT code", "known_error": "In our tests on over 100 crystals, our DFT code's and VASP's mean charges of an element differed by 0.01 e in the median, and by about 0.3 e at most, in perchlorates, where our DFT code's match a calculation with all the electrons."}, "notes": ["A Bader charge is not an oxidation state: in a salt it's usually smaller, and in an alloy it also counts how the atoms share the space.", "Our own script averages the atoms' charges, and gives any maximum of the density on a bond between two like atoms of a non-metal or metalloid to those atoms.", "The remaining notes are on the crystal's structure and ground state.", "Without a U, the gap in r²SCAN+rVV10 of a compound with moments on an open d shell can be several times too narrow.", "r²SCAN+rVV10 can choose the wrong magnetic order, or give one to a crystal that really has none."], "caution": "The crystal's structure or ground state is in some doubt; see the notes after the results.", "values": {"mean_charges_e": {"Cu": 1.39, "O": 0.0, "F": -0.7}, "mean_basin_volumes_Å3": {"Cu": 9.7, "O": 14.1, "F": 13.0}}, "structure": {"cell": {"a": 6.237, "b": 2.897, "c": 11.504, "beta": 106.7}, "sites": [["Cu", "4i", 0.1973, 0, 0.3273], ["O", "4i", 0.0384, 0, 0.9576], ["F", "4i", 0.2127, 0, 0.7562], ["F", "4i", 0.3982, 0, 0.591]], "relaxed_in": "r²SCAN+rVV10", "starting_structure": "a calculated one from the Alexandria database"}, "ground_state": {"method": "r²SCAN+rVV10", "program": "our DFT code", "energy_above_hull_meV_per_atom": 63, "magnetic_order": "antiferromagnetic"}, "notes_on_the_results": {"notes": ["The remaining notes are on the crystal's structure and ground state.", "The crystal's relaxation moved far from the starting structure.", "In its magnetic order, a distortion strains the crystal by up to 0.3% and shifts atoms by up to 0.02 Å, which is averaged out in the structure that is given."]}, "run_times": {"this_property": ["Our DFT code, r²SCAN+rVV10 single point with Bader charges (16 atoms, 216 k-points, spin-polarised): 61 s on 16 vCPUs (AMD EPYC)."]}}